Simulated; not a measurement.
{"formula": "Na3VB6O13", "space_group": "P2_12_12_1", "property": "an insulator's quasiparticle gap, as photoemission measures it", "method": {"name": "G₀W₀, starting from the crystal as relaxed in r²SCAN", "program": "dft", "settings": {"start": "r²SCAN"}, "as_run": ["G₀W₀ from r²SCAN, by the DFT code, on the structure that r²SCAN relaxed in the DFT code, with the screening's full dependence on frequency and without spin–orbit coupling or phonons."], "by_quantity": ["band gap, least direct gap: G₀W₀ from r²SCAN"], "in_general": "One step of many-body perturbation theory corrects a starting functional's band edges for screened exchange and correlation. Excitons, phonons and spin–orbit coupling, which usually lower absorption edges, are left out. Started from r²SCAN it averaged 0.1 eV above 24 simple solids' measured gaps, and started from HSE06 0.3, scattering by 0.2. Those tests extrapolated the basis, where this calculation takes the DFT code's correction for it, and their errors needn't hold where compact d or f levels form a band edge. The DFT code calculates the quasiparticle levels. Our own scripts extrapolate them in k-points, apply the DFT code's correction for the incomplete basis, interpolate the corrections onto the crystal's denser bands, and for heavy atoms may estimate spin–orbit coupling from its effect in r²SCAN."}, "notes": ["G₀W₀ from r²SCAN, by the DFT code, on the structure that r²SCAN relaxed in the DFT code, with the screening's full dependence on frequency and without spin–orbit coupling or phonons."], "caution": "Some of these results are doubtful; see the notes after them.", "values": {"band_gap_by_G₀W₀_from_r²SCAN_in_eV": 6.45, "least_direct_gap_by_G₀W₀_from_r²SCAN_in_eV": 6.45, "excess_of_the_least_direct_gap_over_the_band_gap_by_G₀W₀_from_r²SCAN_in_eV": 0}, "structure": {"cell": {"a": 7.657, "b": 10.181, "c": 12.463}, "sites": [["Na", "4a", 0.1306, 0.0046, 0.0196], ["Na", "4a", 0.2326, 0.291, 0.2638], ["Na", "4a", 0.243, 0.7261, 0.2621], ["V", "4a", 0.0502, 0.989, 0.7466], ["B", "4a", 0.0327, 0.6299, 0.0778], ["B", "4a", 0.033, 0.3707, 0.0767], ["B", "4a", 0.094, 0.0014, 0.2741], ["B", "4a", 0.1972, 0.2739, 0.5056], ["B", "4a", 0.1997, 0.7261, 0.5047], ["B", "4a", 0.2258, 0.5015, 0.9424], ["O", "4a", 0.0259, 0.8439, 0.8027], ["O", "4a", 0.0293, 0.1174, 0.3111], ["O", "4a", 0.0436, 0.0992, 0.8432], ["O", "4a", 0.0353, 0.8846, 0.3138], ["O", "4a", 0.1066, 0.8395, 0.497], ["O", "4a", 0.1117, 0.5003, 0.0414], ["O", "4a", 0.1138, 0.1574, 0.4916], ["O", "4a", 0.122, 0.5169, 0.8442], ["O", "4a", 0.1561, 0.3856, 0.4484], ["O", "4a", 0.1663, 0.7285, 0.0761], ["O", "4a", 0.1696, 0.2737, 0.0794], ["O", "4a", 0.1746, 0.6207, 0.4372], ["O", "4a", 0.2243, 0.0013, 0.1978]], "relaxed_in": "r²SCAN", "starting_structure": "a measured one from the Crystallography Open Database"}, "notes_on_the_results": {"notes": ["Band gap by G₀W₀: 6.45 eV, direct, at Γ. Other k-points, in another valley or along a flat band, lie so near an edge in energy that whether the gap is direct is too close to tell. Taken at face value, the valence band is 0.03 eV lower at the zone-boundary point k = (0.5, 0, 0) than at Γ, and the conduction band is about as high at the zone-boundary point k = (0, 0, 0.5) as at Γ. Here k is in the reciprocal axes of the conventional cell.", "In r²SCAN, G₀W₀'s two edge states lie 3.85 eV apart. With bare exact exchange in place of r²SCAN's exchange and correlation they would lie 16.4 eV apart, so screening takes back 9.9 eV. The quasiparticles' weights Z are 0.77 at the top and 0.77 at the bottom.", "Convergence: 8 k-points, with the screening and the empty bands cut off at 100 eV, give an unconverged 6.80 eV between the final edge states. Extrapolating the mesh, from 4 and 8 points, changes that by −0.01 eV. The DFT code's own correction for the incomplete basis, taken from two further runs on that finer mesh, one without it and one with it and with the program's own choice of bands and screening cutoff, changes those states' separation by −0.34 eV. The numerical error is about ±0.25 eV, mostly from the basis. That error's share from the basis isn't measured for this crystal, but is taken as 40% of the correction, and at least 0.25 eV.", "The compact d levels of V converge very slowly with the basis in GW, so where they form a band edge, the gap rests on the DFT code's correction for that basis, and may be off by a few tenths of an eV. But its accuracy isn't established for V, where the error may be larger."], "on_the_method": {"caveats": ["The compact d levels of V converge very slowly with the basis in GW, so where they form a band edge, the gap rests on the DFT code's correction for that basis, and may be off by a few tenths of an eV. But its accuracy isn't established for V, where the error may be larger.", "The numerical error is about ±0.25 eV, mostly from the basis. That error's share from the basis isn't measured for this crystal, but is taken as 40% of the correction, and at least 0.25 eV."], "uncertainty_of_the_calculation": {"band gap": "0.25 eV"}}}, "run_times": {"this_calculation": ["G₀W₀@r²SCAN quasiparticle energies with their ground state, 2 runs (92 atoms, 2,478 bands, 100 eV screening cutoff): 3.0 min (4 k-points) and 5.7 min (8 k-points) on 60 vCPUs (AMD EPYC).", "G₀W₀@r²SCAN quasiparticle energies without the basis correction, with their ground state (92 atoms, 8 k-points, 2,478 bands, 100 eV screening cutoff): 5.8 min on 60 vCPUs (Intel Xeon).", "G₀W₀@r²SCAN quasiparticle energies with the basis correction, with their ground state (92 atoms, 8 k-points, 1,518 bands, 101 eV screening cutoff): 6.7 min on 60 vCPUs (Intel Xeon).", "r²SCAN single point with band energies (92 atoms, 12 k-points, bands at 2 k-points): 89 s on 16 vCPUs (Intel Xeon).", "Together these used 22 vCPU-hours."]}}